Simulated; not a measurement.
{"formula": "Y2ZnSe4", "space_group": "Fd-3m", "property": "point defect", "of": {"defect": "Mg on Y's site"}, "method": {"name": "r²SCAN+rVV10 supercell at one k-point, searched from several starting structures in PBEsol, corrected for its size, and set against HSE06's band edges", "program": "VASP 6.6.1, with our DFT code for the band edges and the permittivity, and pydefect 0.10.1 for the correction", "known_error": "Twenty-four acceptors' levels were 0.26 eV from measured ones on average, and mostly too deep, and localised holes were up to 0.8 eV too deep; formation energies were 0.5 eV off for Schottky and Frenkel pairs, nearly all in halides, and a like calculation of neutral oxygen vacancies was 0.8 eV off."}, "notes": ["Charges from +1 to −1 were calculated, in a supercell of 56 atoms whose images lie 11.4 Å apart. There, at one mean-value k-point, away from Γ, VASP relaxed eight defect structures with PBEsol, and then, with r²SCAN+rVV10, the best at each charge that the defect held. A relaxation stops, often at its first step in the second functional, once it is predicted to gain under 4 meV more in the first or 8 meV in the second, and that gain is counted. One that runs out of steps may have up to 50 meV left. The size correction (after Kumagai and Oba) uses a static permittivity of 14.6.", "Only the nearest neighbours are listed, so longer bonds may be left out.", "The remaining notes are on the crystal's structure and ground state.", "A real form can lie above another if it is made at high pressure or temperature. DFT can also misrank two forms, as r²SCAN puts rutile above anatase, and hcp Co above bcc."], "caution": "Some of these results are doubtful; see the notes after them.", "values": {"host_band_gap_eV": 1.06, "stable_charges": [0, -1], "further_charges_may_be_stable": true, "transition_levels": [{"charges": "0/-1", "above_valence_band_eV": 0.14, "below_conduction_band_eV": 0.92}], "formation_energy_with_fermi_level_at_valence_band_top_eV": {"0": 1.23, "-1": 1.37}, "formation_energy_with_fermi_level_in_mid_gap_eV": 0.84, "growth_for_these_energies": {"favours_the_defect": "most", "chemical_potentials_from_elements_at_0_K_eV": {"Mg": -2.71, "Y": -5.13}, "in_equilibrium_with": ["the phases into which the crystal would decompose, in its place", "solid Y₂Se₃ from the Materials Project", "solid MgSe from the Materials Project", "solid Y₈Se₁₅ (structure by analogy)"]}, "unpaired_electrons": {"0": 1, "-1": 0}}, "structure": {"origin_choice": 2, "cell": {"a": 11.412}, "sites": [["Y", "16c", 0, 0, 0], ["Zn", "8b", 0.375, 0.375, 0.375], ["Se", "32e", 0.2492, 0.2492, 0.2492]], "relaxed_in": "r²SCAN+rVV10", "starting_structure": "a calculated one from the Materials Project"}, "ground_state": {"method": "r²SCAN+rVV10", "program": "our DFT code", "energy_above_hull_meV_per_atom": 47, "magnetic_order": "none"}, "notes_on_the_results": {"notes": ["Aligned by the mean electrostatic potential, HSE06's valence-band top lies 0.28 eV below r²SCAN+rVV10's, and its conduction-band bottom 0.16 eV above r²SCAN+rVV10's, whose gap is 0.62 eV with the supercell's settings. Unless it is said below, a deep level stays put while those edges move, so its depth changes by that edge's shift.", "At the level (0/−1) the hole is localised on a single Se (one with 1 Mg, 2 Y and 1 Zn neighbours), though it is at the point of spreading. Its energy is taken from the orbital that it empties, in the distorted cell with that orbital filled, since r²SCAN would spread it out, and moves with the valence-band top from r²SCAN to HSE06. In our tests holes that spread this far over their neighbours came out 0.2 to 0.3 eV too deep in a cell of the usual size. So this acceptor may really be shallow. It isn't known whether the defect can turn positive, since no starting structure put a second hole into the first one's distortion.", "At a charge of −1, it has 6 Se at 2.77 Å, where Y had 6 Se at 2.84 Å. At a charge of 0 the defect has the localised hole. 47% of its orbital is on one Se, with 12% on another Se nearby. The first Se's bond to Zn, of 2.45 Å, lengthens by 0.06 Å, its bond to Mg, of 2.77 Å, lengthens by 0.38 Å, and its 2 bonds to Y, of 2.82 Å, lengthen by between 0.12 and 0.19 Å. The Se moves 0.22 Å relative to those neighbours.", "These energies put the crystal 47 meV per atom above its competing phases of other formulas, so it is taken as level with them, which narrows the chemical potentials' range or fixes them.", "These further numbers aren't settled. The distortion that traps the hole costs 0.65 eV, so that its light would peak at 0.27 eV.", "The remaining notes are on the crystal's structure and ground state.", "Another structure of this formula, one built by analogy with a form of Y₂ZnS₄, in space group Pnma, lies 24 meV per atom below the crystal.", "At its size, the gap in r²SCAN+rVV10 is typically 20 to 40% too narrow, by our tests, and can be under half the real one."]}, "run_times": {"this_property": ["Our DFT code, r²SCAN single point, 2 runs (14 atoms): 7 s (3×3×3 k-mesh) and 12 s (5×5×5 k-mesh) on 4 vCPUs (AMD EPYC).", "Our DFT code, r²SCAN single point with band energies, 2 runs (14 atoms, 4×4×4 k-mesh): 11 s (bands at 2 k-points) and 21 s (bands at 32 k-points) on 4 vCPUs (AMD EPYC).", "Our DFT code, HSE06 single point (14 atoms, 4×4×4 k-mesh): 40 s on 16 vCPUs (Intel Xeon).", "Our DFT code, r²SCAN single point with band energies (14 atoms, 4×4×4 k-mesh, bands at 4 k-points): 13 s on 4 vCPUs (Intel Xeon).", "Our DFT code, r²SCAN DFPT Γ-point phonons, permittivity and Born charges with their ground state (14 atoms, 5×5×5 k-mesh, 7×7×7 k-mesh for the density and further k-points of its own for the field's response): 74 s on 16 vCPUs (AMD EPYC).", "pydefect, finite-size charge corrections, 10 runs: 2 to 4 s each on 4 vCPUs (Intel Xeon), summing to 23 s.", "Its runs, timed or not, include those on the perfect crystal, and any on an element, but not those behind its hull of competing phases."]}}